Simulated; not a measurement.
{"formula": "Sr5CaZn4", "space_group": "P4/mmm", "property": "electric field gradients and quadrupole couplings", "method": {"name": "r²SCAN", "program": "dft", "known_error": "In our tests on 74 crystals, 83 quadrupole couplings of various elements lay typically 10% from the measured ones, and within 25% four times in five, though small ones can be far off."}, "notes": ["The gradients are for atoms at rest. Vzz is the tensor's principal value of largest size. A coupling is the size of eQVzz/h, for the isotope's tabulated quadrupole moment Q (Stone, IAEA, INDC(NDS)-0833, 2021). A site's number counts its element's sites in the structure's order."], "caution": "Some of these results are doubtful; see the notes after them.", "values": {"sites": {"Sr1": {"Vzz_1e21_V_per_m2": 0.58, "asymmetry": 0.0, "isotope": "87Sr", "quadrupole_coupling_size_MHz": 4.29, "highest_NQR_line_MHz": 0.715}, "Sr2": {"Vzz_1e21_V_per_m2": 0.39, "asymmetry": 0.0, "isotope": "87Sr", "quadrupole_coupling_size_MHz": 2.87, "highest_NQR_line_MHz": 0.478}, "Sr3": {"Vzz_1e21_V_per_m2": -0.45, "asymmetry": 0.0, "isotope": "87Sr", "quadrupole_coupling_size_MHz": 3.31, "highest_NQR_line_MHz": 0.551}, "Ca": {"Vzz_1e21_V_per_m2": 0.04, "asymmetry": 0.0, "isotope": "43Ca", "quadrupole_coupling_size_MHz": 0.04, "highest_NQR_line_MHz": 0.009}, "Zn1": {"Vzz_1e21_V_per_m2": -0.09, "asymmetry": 0.0, "Vzz_axis": "along c", "isotope": "67Zn", "quadrupole_coupling_size_MHz": 0.265, "highest_NQR_line_MHz": 0.079}, "Zn2": {"Vzz_1e21_V_per_m2": 0.39, "asymmetry": 0.0, "Vzz_axis": "along c", "isotope": "67Zn", "quadrupole_coupling_size_MHz": 1.16, "highest_NQR_line_MHz": 0.347}}}, "structure": {"cell": {"a": 3.913, "c": 21.615}, "sites": [["Sr", "1a", 0, 0, 0], ["Sr", "2g", 0, 0, 0.1785], ["Sr", "2g", 0, 0, 0.355], ["Ca", "1d", 0.5, 0.5, 0.5], ["Zn", "2h", 0.5, 0.5, 0.0886], ["Zn", "2h", 0.5, 0.5, 0.2697]], "relaxed_in": "r²SCAN", "starting_structure": "a calculated one from the Alexandria database"}, "ground_state": {"method": "r²SCAN", "program": "dft", "energy_above_hull_meV_per_atom": 43, "magnetic_order": "none"}, "notes_on_the_results": {"notes": ["At Zn1, a coarser mesh of k-points changes the gradient by 35%.", "At Sr1, Sr2, Sr3 and Ca, a coarser mesh of k-points may change the gradient by up to a quarter, or by 0.04 × 10²¹ V/m² where it is small."]}, "run_times": {"this_property": ["r²SCAN single point with electric field gradients, 2 runs (10 atoms): 13 s (576 k-points) and 19 s (1,350 k-points) on 16 vCPUs (AMD EPYC)."]}}